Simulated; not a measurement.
{"formula": "SrPd4As2", "space_group": "P4_2/mnm", "property": "relaxed structure and formation energy", "method": {"name": "r²SCAN", "program": "dft", "known_error": "On compounds other than oxides and halides in our tests, it missed measured formation enthalpies by 0.06 eV per atom and volumes by 1.6% on average. Its competing phases and elements may have used any of our builds. Put on one zero, their energies agreed within 0.13 meV per atom in nine of ten, but about one magnetic run in fifty ended in another state."}, "notes": ["A learned potential took the relaxation's first steps, and DFT finished it. No distortion of lower symmetry was looked for, except any that an order of spins or orbitals brings, so the crystal may be unstable against one.", "The hull is built from a list of measured and predicted phases of these elements, in the same method. Most of those were relaxed by a learned potential and then loosely by DFT, which in a few left the potential's cell as it was.", "In our tests the cohesive energies of 22 transition metals missed by 0.4 eV per atom on average, and a compound carries its elements' errors in proportion.", "The states at the Fermi level are averaged over about 0.1 eV.", "The formation energy is relative to fcc Sr (ferromagnetic in r²SCAN, unlike the real metal; the moments lower that metal by about 8 meV per Sr atom), fcc Pd (ferromagnetic in r²SCAN, unlike the real metal; the moments lower that metal by about 10 meV per Pd atom) and black As (not its usual form).", "Our list of phases has no other structure of this formula, so none was compared."], "structure": {"cell": {"a": 7.996, "c": 3.926}, "sites": [["Sr", "2a", 0, 0, 0], ["Pd", "8i", 0.1592, 0.5888, 0], ["As", "4f", 0.2788, 0.2788, 0]], "relaxed_in": "r²SCAN", "before_relaxation": {"source": "a calculated one from the Alexandria database", "space_group": "P4_2/mnm", "cell": {"a": 8.057, "c": 3.958}, "sites": [["Sr", "2a", 0, 0, 0], ["Pd", "8i", 0.1617, 0.5866, 0], ["As", "4f", 0.2785, 0.2785, 0]]}}, "values": {"formation_energy_eV_per_atom": -0.704, "energy_above_hull_meV_per_atom": 0, "cohesive_energy_eV_per_atom": 4.12, "band_gap_eV": 0.0, "states_at_fermi_level_per_eV_per_atom": 0.42, "unenhanced_sommerfeld_coefficient_mJ_per_K2_per_mol_of_atoms": 1.0, "density_g_per_cm3": 8.77, "volume_Å3_per_atom": 17.93, "magnetic_order": "none", "dimensions_of_bonding": 3, "is_polar": false, "nearest_neighbours_Å": {"Pd–As": 2.53, "Sr–As": 3.15}, "neighbours": {"Sr": "6 As (2 at 3.15 and 4 at 3.18 Å) [SrAs₆ octahedron, angles 76 to 104°]", "Pd": "3 As (2 at 2.53 and 1 at 2.66 Å) and 6 Pd (5 at 2.85 and 1 at 2.91 Å)", "As": "6 Pd (4 at 2.53 and 2 at 2.66 Å) and 3 Sr (1 at 3.15 and 2 at 3.18 Å)"}, "shortest_distances_of_other_pairs_Å": {"Sr–Pd": 3.43, "Sr–Sr": 3.93}, "lowest_mixture_of_other_formulas": [{"formula": "SrPd3As2", "space_group": "C2/m", "share_of_atoms": 0.571, "formation_energy_eV_per_atom": -0.784, "structure_is_from": "Alexandria"}, {"formula": "SrPd3As", "space_group": "I4_1md", "share_of_atoms": 0.238, "formation_energy_eV_per_atom": -0.761, "structure_is_by_analogy": true}, {"formula": "Pd3As", "space_group": "I-4", "share_of_atoms": 0.191, "formation_energy_eV_per_atom": -0.368, "structure_is_from": "the Materials Project"}], "energy_above_that_mixture_meV_per_atom": -5}, "notes_on_the_results": {"notes": ["Through its 6 As, Sr shares edges with 2 Sr and 12 Pd, and corners with 8 Sr (Sr–As–Sr 142°) and 12 Pd. Through its 3 As, Pd shares edges with 3 Sr and 1 Pd, and corners with 3 Sr and 13 Pd (Pd–As–Pd 66 to 147°).", "No lower state came from starting with parallel spins."]}, "run_times": {"relaxation_and_ground_state": ["The learned potential PET-MAD, first guess at the structure, which DFT may not use (14 atoms): 13 s on 4 vCPUs (AMD EPYC).", "r²SCAN single point, 5 runs (14 atoms): from 12 s (160 k-points, light settings) to 28 s (32 k-points, spin-polarised) on 4 vCPUs, summing to 1.7 min.", "r²SCAN relaxation (14 atoms, 160 k-points, 6 steps): 39 s on 4 vCPUs (AMD EPYC).", "r²SCAN single point with band energies (14 atoms, 180 k-points, bands at 109 k-points): 43 s on 4 vCPUs (Intel Xeon 6975P-C).", "Together these used 13 vCPU-minutes."]}}